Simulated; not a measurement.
{"formula": "Li2CaOsO6", "space_group": "P2_1/c", "property": "electric field gradients and quadrupole couplings", "method": {"name": "r²SCAN", "program": "dft", "known_error": "These runs use's own PAW data, which differ from the ground state's."}, "notes": ["The gradients are for atoms at rest. Vzz is the tensor's principal value of largest size. A coupling is the size of eQVzz/h, for the isotope's tabulated quadrupole moment Q (Stone, IAEA, INDC(NDS)-0833, 2021). A site's number counts its element's sites in the structure's order.", "Spin–orbit coupling is left out, which can move the gradients at and beside Os. In our tests it moved some heavy elements' by next to nothing, and Bi's in Bi₂Se₃ by over half.", "We haven't compared a gradient at Os with measurement, so the known error doesn't cover it.", "The remaining notes are on the crystal's structure and ground state.", "The gap in r²SCAN is typically 20 to 30% too narrow, by our tests."], "caution": "Some of these results are doubtful; see the notes after them.", "values": {"sites": {"Li": {"Vzz_1e21_V_per_m2": -0.094, "asymmetry": 0.41, "isotope": "7Li", "quadrupole_coupling_size_MHz": 0.091, "highest_NQR_line_MHz": 0.047}, "Ca": {"Vzz_1e21_V_per_m2": 3.96, "asymmetry": 0.85, "isotope": "43Ca", "quadrupole_coupling_size_MHz": 3.91, "highest_NQR_line_MHz": 0.772}, "Os": {"Vzz_1e21_V_per_m2": 13.7, "asymmetry": 0.11, "Vzz_axis": "towards a neighbouring O", "isotope": "189Os", "quadrupole_coupling_size_MHz": 285, "highest_NQR_line_MHz": 143}, "O1": {"Vzz_1e21_V_per_m2": 4.08, "asymmetry": 0.12, "isotope": "17O", "quadrupole_coupling_size_MHz": 2.53, "highest_NQR_line_MHz": 0.756}, "O2": {"Vzz_1e21_V_per_m2": -3.24, "asymmetry": 0.02, "isotope": "17O", "quadrupole_coupling_size_MHz": 2.01, "highest_NQR_line_MHz": 0.602}, "O3": {"Vzz_1e21_V_per_m2": -1.59, "asymmetry": 0.58, "isotope": "17O", "quadrupole_coupling_size_MHz": 0.985, "highest_NQR_line_MHz": 0.28}}}, "structure": {"cell": {"a": 5.275, "b": 5.415, "c": 9.309, "beta": 123.87}, "sites": [["Li", "4e", 0.2018, 0.0242, 0.7304], ["Ca", "2a", 0, 0, 0], ["Os", "2d", 0.5, 0, 0.5], ["O", "4e", 0.1631, 0.0999, 0.2829], ["O", "4e", 0.2422, 0.6369, 0.0514], ["O", "4e", 0.4788, 0.2061, 0.0906]], "relaxed_in": "r²SCAN", "starting_structure": "a calculated one from the Alexandria database"}, "ground_state": {"method": "r²SCAN", "program": "dft", "energy_above_hull_meV_per_atom": 44, "magnetic_order": "none"}, "notes_on_the_results": {"notes": ["Among the atoms of Os, Vzz lies along 2 different directions.", "By Löwdin's projections in the DFT code, Os's d orbitals hold 5.35 electrons, and dxy + dx²−y² − (dxz + dyz)/2 − dz² is −0.02, with z along the axis of Vzz. These counts move charge from anions to cations, so they compare only between sites with like neighbours, and to about 0.03 electron. A positive imbalance makes Vzz more positive, but uneven p orbitals, which aren't counted, often outweigh it.", "Where the asymmetry is near 1, Vzz's sign and axis say little."]}, "run_times": {"this_property": ["r²SCAN single point with electric field gradients (20 atoms, 200 k-points): 43 s on 4 vCPUs (Intel Xeon).", "r²SCAN single point (20 atoms, 200 k-points): 9 s on 16 vCPUs (Intel Xeon).", "Together these used 5.3 vCPU-minutes."]}}